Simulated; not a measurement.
{"formula": "Rb2SrAg2H6", "space_group": "R-3m", "property": "relaxed structure and formation energy", "method": {"name": "r²SCAN", "program": "dft", "known_error": "On compounds other than oxides and halides in our tests, it missed measured formation enthalpies by 0.06 eV per atom and volumes by 1.6% on average. Its competing phases and elements may have used any of our builds. Put on one zero, their energies agreed within 0.13 meV per atom in nine of ten, but about one magnetic run in fifty ended in another state."}, "notes": ["A learned potential took the relaxation's first steps, and DFT finished it. No distortion of lower symmetry was looked for, except any that an order of spins or orbitals brings, so the crystal may be unstable against one.", "The hull is built from a list of measured and predicted phases of these elements, in the same method. Most of those were relaxed by a learned potential and then loosely by DFT, which in a few left the potential's cell as it was.", "In our tests the cohesive energies of 22 transition metals missed by 0.4 eV per atom on average, and a compound carries its elements' errors in proportion.", "The formation energy leaves out zero-point energy, which matters with so much hydrogen.", "The formation energy is relative to bcc Rb, fcc Sr (ferromagnetic in r²SCAN, unlike the real metal; the moments lower that metal by about 8 meV per Sr atom), fcc Ag and H₂ molecules.", "Our list of phases has no other structure of this formula, so none was compared.", "The gap in r²SCAN is typically 20 to 30% too narrow, by our tests."], "values": {"formation_energy_eV_per_atom": -0.224, "energy_above_hull_meV_per_atom": 50, "cohesive_energy_eV_per_atom": 2.32, "band_gap_eV": 2.18, "gap_is_direct": false, "least_direct_gap_eV": 2.52, "density_g_per_cm3": 3.74, "volume_Å3_per_atom": 19.37, "magnetic_order": "none", "dimensions_of_bonding": 3, "is_polar": false, "nearest_neighbours_Å": {"Ag–H": 1.78, "Sr–H": 2.43, "Rb–H": 3.05}, "neighbours": {"Rb": "9 H (3 at 3.05 and 6 at 3.17 Å)", "Sr": "6 H at 2.43 Å [SrH₆ octahedron, angles 79 to 101°]", "Ag": "3 H at 1.78 Å and 1 Ag at 3.14 Å [AgH₃ trigonal plane]", "H": "1 Ag at 1.78 Å, 1 Sr at 2.43 Å and 3 Rb (1 at 3.05 and 2 at 3.17 Å)"}, "shortest_distances_of_other_pairs_Å": {"Rb–Ag": 3.64, "Sr–Ag": 3.93}, "lowest_mixture_of_other_formulas": [{"formula": "RbH", "space_group": "Fm-3m", "share_of_atoms": 0.364, "formation_energy_eV_per_atom": -0.257, "structure_is_from": "the Materials Project"}, {"formula": "SrH2", "space_group": "Pnma", "share_of_atoms": 0.273, "formation_energy_eV_per_atom": -0.661, "structure_is_from": "the Materials Project"}, {"formula": "Ag", "share_of_atoms": 0.182}, {"formula": "H2", "share_of_atoms": 0.182}], "energy_above_that_mixture_meV_per_atom": 50}, "structure": {"cell": {"a": 6.189, "c": 19.272}, "sites": [["Rb", "6c", 0, 0, 0.2134], ["Sr", "3a", 0, 0, 0], ["Ag", "6c", 0, 0, 0.4184], ["H", "18h", 0.1659, 0.8341, 0.5815]], "relaxed_in": "r²SCAN", "before_relaxation": {"source": "a calculated one from the Alexandria database", "space_group": "C2/m", "cell": {"a": 10.719, "b": 6.164, "c": 7.344, "beta": 118.02}, "sites": [["Rb", "4i", 0.2117, 0, 0.6372], ["Sr", "2a", 0, 0, 0], ["Ag", "4i", 0.4197, 0, 0.2519], ["H", "4i", 0.2501, 0, 0.2444], ["H", "8j", 0.0065, 0.2487, 0.2604]]}}, "notes_on_the_results": {"notes": ["The crystal's relaxation began in space group C2/m with 11 atoms in the primitive cell, and ended within 0.03 Å of the higher symmetry of space group R-3m.", "Through its 6 H, Sr shares corners with 6 Ag. Through its 3 H, Ag shares corners with 3 Sr. That count leaves out Rb.", "No moments survive from a start with parallel spins.", "The band gap is indirect, from the zone-boundary point k = (0, 0, 1.5) to Γ. The least direct gap lies at the zone-boundary point k = (0, 0, 1.5). Here k is in the reciprocal axes of the conventional cell."]}, "run_times": {"relaxation_and_ground_state": ["The learned potential PET-MAD, first guess at the structure, which DFT may not use (11 atoms): 10 s on 4 vCPUs (AMD EPYC).", "r²SCAN single point (11 atoms, 48 k-points, spin-polarised): 14 s on 4 vCPUs (Intel Xeon).", "r²SCAN relaxation (11 atoms, 48 k-points, 9 steps): 27 s on 4 vCPUs (Intel Xeon).", "r²SCAN relaxation (11 atoms, 180 k-points, 2 steps): 4 s on 16 vCPUs (AMD EPYC).", "r²SCAN single point with band energies (11 atoms, 45 k-points, bands at 98 k-points): 9 s on 16 vCPUs (Intel Xeon).", "r²SCAN single point with band energies (11 atoms, 45 k-points, bands at 21 k-points): 10 s on 4 vCPUs (Intel Xeon).", "Together these used 7.5 vCPU-minutes."]}}